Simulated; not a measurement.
{"formula": "ScNb6Sn5", "space_group": "R-3m", "property": "relaxed structure and formation energy", "method": {"name": "r²SCAN", "program": "dft", "known_error": "On alloys and other crystals with few anions or none in our tests, it missed measured formation enthalpies by 0.05 eV per atom and volumes by 1.5% on average. Its competing phases and elements may have used any of our builds. Put on one zero, their energies agreed within 0.13 meV per atom in nine of ten, but about one magnetic run in fifty ended in another state."}, "notes": ["A learned potential took the relaxation's first steps, and DFT finished it. No distortion of lower symmetry was looked for, except any that an order of spins or orbitals brings, so the crystal may be unstable against one.", "The values with spin–orbit coupling rest on a further run, with no atom moved. All the others leave it out.", "The hull is built from a list of measured and predicted phases of these elements, in the same method. Most of those were relaxed by a learned potential and then loosely by DFT, which in a few left the potential's cell as it was.", "In our tests the cohesive energies of 22 transition metals missed by 0.4 eV per atom on average, and a compound carries its elements' errors in proportion.", "The states at the Fermi level are averaged over about 0.1 eV.", "A label such as Nb1 counts that element's sites, in the structure's order.", "Our list of phases has no other structure of this formula, so none was compared.", "r²SCAN puts grey tin, the reference for Sn, about 0.1 eV per atom too far below white tin, the metal (against the real difference in Mehl et al., arXiv:2010.07168). So a metal's formation energy can be about 0.1 eV too high for each Sn atom, as our fit to measured intermetallics also finds, with a wide scatter. That changes its energy above the hull only where elemental Sn is a competing phase."], "values": {"formation_energy_eV_per_atom": -0.31, "energy_above_hull_meV_per_atom": 0, "cohesive_energy_eV_per_atom": 5.22, "band_gap_eV": 0.0, "states_at_fermi_level_per_eV_per_atom": 0.37, "unenhanced_sommerfeld_coefficient_mJ_per_K2_per_mol_of_atoms": 0.86, "density_g_per_cm3": 8.02, "volume_Å3_per_atom": 20.62, "magnetic_order": "none", "formation_energy_with_spin_orbit_eV_per_atom": -0.311, "band_gap_with_spin_orbit_eV": 0.0, "states_at_fermi_level_with_spin_orbit_per_eV_per_atom": 0.36, "dimensions_of_bonding": 3, "is_polar": false, "nearest_neighbours_Å": {"Nb–Nb": 2.81, "Nb–Sn": 2.89, "Sc–Sn": 2.89}, "neighbours": {"Sc": "8 Sn at 2.89 to 3.35 Å and 6 Nb at 3.63 Å", "Nb1": "6 Nb (2 at 2.81, 2 at 2.98 and 2 at 3.13 Å) and 5 Sn at 2.91 to 2.95 Å", "Nb2": "4 Nb (2 at 2.89 and 2 at 2.90 Å), 6 Sn at 2.89 to 3.00 Å and 2 Sc at 3.63 Å [distorted icosahedron]", "Sn1": "1 Sc at 3.00 Å, 6 Nb at 3.00 Å and 1 Sn at 3.21 Å", "Sn2": "1 Sc at 2.89 Å and 9 Nb (6 at 2.91 and 3 at 2.93 Å)", "Sn3": "6 Nb (3 at 2.91 and 3 at 2.95 Å), 3 Sn at 3.34 Å and 3 Sc at 3.35 Å", "Sn4": "6 Nb at 2.93 Å and 3 Sn at 3.34 Å", "Sn5": "6 Nb (3 at 2.89 and 3 at 2.92 Å), 3 Sn at 3.34 Å and 3 Sc at 3.34 Å"}, "lowest_mixture_of_other_formulas": [{"formula": "ScNb6Sn6", "space_group": "P6/mmm", "share_of_atoms": 0.722, "formation_energy_eV_per_atom": -0.305, "structure_is_by_analogy": true}, {"formula": "Nb3Sn", "space_group": "Pm-3n", "share_of_atoms": 0.222, "formation_energy_eV_per_atom": -0.226, "structure_is_from": "the Materials Project"}, {"formula": "ScSn", "space_group": "I4_1/amd", "share_of_atoms": 0.056, "formation_energy_eV_per_atom": -0.695, "structure_is_by_analogy": true}], "energy_above_that_mixture_meV_per_atom": -1}, "structure": {"cell": {"a": 5.787, "c": 51.2}, "sites": [["Sc", "6c", 0, 0, 0.0899], ["Nb", "18h", 0.1617, 0.8383, 0.4739], ["Nb", "18h", 0.1663, 0.8337, 0.2863], ["Sn", "6c", 0, 0, 0.0314], ["Sn", "6c", 0, 0, 0.1464], ["Sn", "6c", 0, 0, 0.2397], ["Sn", "6c", 0, 0, 0.3333], ["Sn", "6c", 0, 0, 0.4264]], "relaxed_in": "r²SCAN", "before_relaxation": {"source": "a guess, made by putting other elements into another crystal's structure, and relaxing or resizing it with learned potentials", "space_group": "R-3m", "cell": {"a": 5.769, "c": 51.594}, "sites": [["Sc", "6c", 0, 0, 0.0904], ["Nb", "18h", 0.1619, 0.8381, 0.4737], ["Nb", "18h", 0.1665, 0.8335, 0.2864], ["Sn", "6c", 0, 0, 0.0329], ["Sn", "6c", 0, 0, 0.1466], ["Sn", "6c", 0, 0, 0.2399], ["Sn", "6c", 0, 0, 0.3334], ["Sn", "6c", 0, 0, 0.4263]]}}, "notes_on_the_results": {"notes": ["The formation energy is relative to hcp Sc (ferromagnetic in r²SCAN, unlike the real metal; the moments lower that metal by about 40 meV per Sc atom), bcc Nb and grey Sn.", "The relaxed crystal is itself among the listed phases, one built by analogy with a form of ErNb₆Sn₅.", "No lower state came from starting with parallel or opposed spins."]}, "run_times": {"relaxation_and_ground_state": ["The learned potential PET-MAD, first guess at the structure, which DFT may not use (24 atoms): 18 s on 4 vCPUs (AMD EPYC).", "r²SCAN single point, 3 runs (24 atoms): from 24 s (100 k-points, light settings) to 38 s (25 k-points, spin-polarised) on 4 vCPUs (Intel Xeon), summing to 86 s.", "r²SCAN single point, 10 runs: from 8 s (24 atoms, 128 k-points, light settings) to 64 s (24 atoms, 100 k-points, spin-polarised, light settings) on 16 vCPUs (Intel Xeon), summing to 5.5 min.", "r²SCAN relaxation (24 atoms, 100 k-points, 6 steps): 35 s on 16 vCPUs (Intel Xeon).", "r²SCAN single point with band energies (24 atoms, 98 k-points, bands at 59 k-points): 59 s on 16 vCPUs (Intel Xeon).", "r²SCAN single point with density of states (24 atoms, 49 k-points, 392-point k-mesh for the density of states): 42 s on 16 vCPUs (Intel Xeon).", "r²SCAN+SOC single point with density of states (24 atoms, 49 k-points, 392-point k-mesh for the density of states): 50 s on 16 vCPUs (Intel Xeon).", "Together these used 2.4 vCPU-hours."]}}